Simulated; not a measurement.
{"formula": "Ba3Fe2O8", "space_group": "C2/m", "property": "refractive index and optical absorption", "method": {"name": "r²SCAN+U by independent particles, moved to HSE06's gap, without excitons, local fields, phonons or spin–orbit coupling", "program": "dft", "known_error": "We have no test on magnets, and in our tests on 54 other crystals with direct gaps over 1.2 eV, it missed the refractive index measured below the gap by 3% on average."}, "notes": ["HSE06 can hold up moments and open a false gap in a compound that is really a metal, as many with one d electron or a mixed valence are.", "The onsets share the error of HSE06's gap. In our tests on 44 magnetic insulators of 3d metals, HSE06 missed the measured gap, mostly an edge of absorption, by 0.7 eV on average, and was usually too wide.", "Coordinates of k are in the reciprocal axes of the conventional cell.", "The remaining notes are on the crystal's structure and ground state.", "In our tests on oxides, the gap in r²SCAN with a U missed measured ones by 0.5 eV on average, and was about as often too wide as too narrow.", "r²SCAN+U can choose the wrong magnetic order, or give one to a crystal that really has none.", "With a U, an order of the d orbitals can distort a crystal far more than it really does."], "caution": "Some of these results are doubtful; see the notes after them.", "values": {"refractive_index_at_long_wavelengths": 2.25, "electronic_permittivity": 5.08, "refractive_index_at_589_nm": 2.64, "refractive_index_at_589_nm_by_polarisation": {"at 9° from c": 2.42, "along b": 2.47, "nearly perpendicular to the bc plane": 2.98}, "birefringence_at_long_wavelengths": 0.138, "birefringence_at_589_nm": 0.559, "abbe_number": null, "onset_of_direct_absorption_at_1_per_μm_eV": 1.93, "onset_above_band_gap_eV": 0.3, "onset_of_direct_absorption_at_10_per_μm_eV": 1.95, "direct_absorption_at_589_nm_per_μm": 19, "efficiency_of_an_ideal_solar_cell_0.5_μm_thick_by_direct_absorption_percent": 18.7}, "structure": {"cell": {"a": 9.848, "b": 5.722, "c": 7.851, "beta": 113.52}, "sites": [["Ba", "2a", 0, 0, 0], ["Ba", "4i", 0.2068, 0, 0.6219], ["Fe", "4i", 0.4074, 0, 0.2189], ["O", "4i", 0.2673, 0, 0.295], ["O", "4i", 0.3089, 0, 0.9842], ["O", "8j", 0.0257, 0.2681, 0.3084]], "relaxed_in": "r²SCAN+U (U = 2.5 eV on Fe)", "starting_structure": "a guess, made by putting other elements into another crystal's structure, and relaxing or resizing it with learned potentials"}, "ground_state": {"method": "r²SCAN+U", "program": "dft", "energy_above_hull_meV_per_atom": 106, "magnetic_order": "antiferromagnetic"}, "notes_on_the_results": {"notes": ["Every transition is moved up by 1.25 eV, which makes the least direct gap 1.93 eV, as in HSE06. The band gap in HSE06 is 1.63 eV, and without phonons nothing is absorbed between the two.", "The transition across r²SCAN+U's least direct gap, at the zone-boundary point k = (0.5, 0.5, −0.5), is weak: its Kane energy 2|p|²/m is 0.08 eV, as a mean over polarisations. No transition at that point up to 3.0 eV higher has a mean Kane energy of 1 eV. But absorption is strong just above that gap, so the transition across the least direct gap doesn't describe the edge.", "Up to 9 eV, the mean ε₂, smoothed, has peaks of 4.0 at 2.1 eV, 2.3 at 3.8 eV, 4.1 at 5.5 eV and 3.6 at 7.9 eV.", "Light of 589 nm lies above the direct gap, so the index there is the real part of a complex one, which we haven't tested and which can change fast with the wavelength. The mean index doesn't rise from 656 nm to 486, where it is 2.95 and 1.85, so it has no Abbe number.", "Sunlight (AM1.5G) offers 24.5 mA/cm² above the band gap of 1.63 eV, of which a film 500 nm thick on a mirror, with no reflection at its front, absorbs 15.4 by direct transitions. With only the radiative loss of a perfect absorber with that gap, a film's efficiency would be 18.7%. With so indirect a gap a real film also absorbs with a phonon's help, as silicon does, and could be far more efficient. That is as uncertain as the absorption near the edge.", "The shift exceeds the gap that it corrects, so the strength of the absorption near the edge is uncertain. Where that absorption is strong, the index is uncertain too, even at long wavelengths. In a magnet one shift for all transitions is crude, and those within an ion's own shell, which colour many such crystals, are missing.", "The remaining notes are on the crystal's structure and ground state.", "The crystal's relaxation began in space group R-3m with 13 atoms in the primitive cell, and didn't keep that symmetry."]}, "run_times": {"this_property": ["HSE06 single point with band energies (13 atoms, 45 k-points, bands at 6 k-points, spin-polarised): 67 s on 16 vCPUs (AMD EPYC).", "r²SCAN+U single point with independent-particle optics, 2 runs (13 atoms, 192 k-points, spin-polarised): 43 s (1 k-point for the optics, 43 empty bands) and 17 min (68 empty bands) on 16 vCPUs (AMD EPYC).", "Together these used 5.1 vCPU-hours."]}}